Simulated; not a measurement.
{"formula": "Pb2ZrTiO6", "space_group": "R3m", "property": "point defect", "of": {"defect": "Al on Ti's site"}, "method": {"name": "HSE06 supercell at one k-point, with the atoms relaxed from where r²SCAN left them after a search in PBEsol, and corrected for its size, with r²SCAN's changes of energy in a larger supercell of 130 atoms", "program": "VASP 6.6.1, with our DFT code for the band gap and the permittivities, and pydefect 0.10.1 for the correction", "known_error": "Only two deep acceptors' levels were checked, which were 0.06 and 0.13 eV deeper than measured; it binds localised holes less deeply than our study in r²SCAN, by up to 2 eV in the widest gaps; those tests had no larger supercell and no relaxation in the hybrid."}, "notes": ["Charges from +3 to −1 were calculated, in a supercell of 60 atoms whose images lie 10.0 Å apart. There, at one mean-value k-point, away from Γ, VASP relaxed 24 defect structures with PBEsol, and then, with r²SCAN, the best at each charge that the defect held. A relaxation stops, often at its first step in the second functional, once it is predicted to gain under 4 meV more in the first or 8 meV in the second, and that gain is counted. One that runs out of steps may have up to 50 meV left. The size correction (after Kumagai and Oba) uses a static permittivity of 30 to 171 by axis.", "This Al has no valence electron left to give once the defect's charge is −1, so at +3 the further holes are on the host's atoms, some of which may have formed a new bond. Only the nearest neighbours are listed, so longer bonds may be left out.", "In such a compound of Pb and Ti, HSE06's gap may be too wide as well as too narrow, and the levels' depths err with it.", "The remaining notes are on the crystal's structure and ground state.", "In a wide-gap oxide of Ti, V, Nb, Ta, Mo or W, the gap in r²SCAN is typically 0 to 15% below the measured edge of absorption, by our tests."], "caution": "Some of these results are doubtful; see the notes after them.", "structure": {"cell": {"a": 5.735, "c": 14.245}, "sites": [["Pb", "3a", 0, 0, 0], ["Pb", "3a", 0, 0, 0.4975], ["Zr", "3a", 0, 0, 0.7296], ["Ti", "3a", 0, 0, 0.2297], ["O", "9b", 0.1667, 0.8333, 0.2936], ["O", "9b", 0.1768, 0.8232, 0.7987]], "relaxed_in": "r²SCAN", "starting_structure": "a calculated one from the Materials Project"}, "values": {"host_band_gap_eV": 3.89, "stable_charges": [3, -1], "further_charges_may_be_stable": true, "transition_levels": [{"charges": "+3/-1", "above_valence_band_eV": 0.4, "below_conduction_band_eV": 3.5}]}, "ground_state": {"method": "r²SCAN", "program": "our DFT code", "energy_above_hull_meV_per_atom": 31, "magnetic_order": "none"}, "notes_on_the_results": {"notes": ["VASP then relaxed the perfect cell and five of the defect's structures in HSE06, on the same lattice. The perfect cell's atoms moved by up to 0.03 Å, which gained 0.04 eV, and the defect's structures were given the same moves beforehand. The valence-band top is the perfect cell's highest level, moved by r²SCAN's step from its k-point to the true top. The gap of 3.89 eV is HSE06's by our DFT code on r²SCAN's structure, plus the 0.01 eV by which relaxing widened it at the cell's k-point. These values leave out spin–orbit coupling, which narrows the ground state's gap by 0.04 eV.", "With r²SCAN, VASP also relaxed the states that are stable or nearly so in a larger supercell, of 130 atoms whose images lie 12.8 Å apart, and corrected them likewise. That changed their energies by +0.08 eV at +1, +0.03 eV at 0 and +0.02 eV at −1. HSE06 wasn't run in that cell, and its energies at those charges are given the same changes.", "As the Fermi level rises through the gap, the defect's charge goes from +3 to −1. (+3/−1) lies 0.40 eV above the valence-band top and 3.50 eV below the conduction-band bottom. It takes more than one electron at once (negative U), and there the charge +2 lies 0.09 eV higher, +1 lies 0.22 eV higher and 0 lies 0.36 eV higher.", "Counting from the valence-band top, the study from r²SCAN's energies, in HSE06's gap of 3.88 eV on r²SCAN's structure, has (+1/0) unsettled at 0.10 eV; (0/−1) at 0.24 eV. That study's energy at a charge of 0 isn't plain r²SCAN's, whose self-interaction tends to spread a carrier. The trapped hole's energy is taken from its orbital, as calculated in the same structure without that carrier.", "At a charge of −1, it has 6 O at 1.91 to 2.03 Å, where Ti had 6 O at 1.88 to 2.10 Å. At a charge of +3, it has 6 O at 1.83 to 2.00 Å, where Ti had 6 O at 1.88 to 2.10 Å, and lies 0.4 Å off the site, and one O atom has moved 1.4 Å off its site.", "At a charge of +1 it can rearrange, but the best such structure that was found misses being stable by 0.22 eV where it comes nearest: it has 6 O at 1.82 to 1.99 Å, where Ti had 6 O at 1.88 to 2.10 Å, and lies 0.4 Å off the site, and one O atom has moved 1.3 Å off its site.", "The defect's own relaxation in HSE06 gained 0.08 eV at +3, 0.25 eV at +2, 0.05 eV at +1, 0.05 eV at 0 and 0.03 eV at −1.", "The remaining notes are on the crystal's structure and ground state.", "Another structure of this formula, one from the Materials Project in space group P4mm, lies 10 meV per atom below the crystal."]}, "run_times": {"this_property": ["Our DFT code, r²SCAN single point (10 atoms, 4×4×4 k-mesh): 6 s on 4 vCPUs (AMD EPYC).", "Our DFT code, HSE06 single point with band energies (10 atoms, 50 k-points, bands at 3 k-points): 34 s on 16 vCPUs (AMD EPYC).", "Our DFT code, r²SCAN single point with band energies (10 atoms, 5×5×5 k-mesh, bands at 4 k-points): 7 s on 4 vCPUs (AMD EPYC).", "Our DFT code, r²SCAN DFPT Γ-point phonons, permittivity and Born charges with their ground state (10 atoms, 4×4×4 k-mesh, 4×4×4 k-mesh for the density and further k-points of its own for the field's response): 17 s on 16 vCPUs (AMD EPYC).", "Our DFT code, r²SCAN DFPT Γ-point phonons with their ground state (10 atoms, 320 k-points): 36 s on 16 vCPUs (AMD EPYC).", "pydefect, finite-size charge corrections, 41 runs: 1 to 4 s each on 4 vCPUs, summing to 97 s.", "Its runs, timed or not, include those on the perfect crystal, and the semilocal search for the defect's structures."]}}